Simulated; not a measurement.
{"formula": "Zn2Ga2Sn", "space_group": "I4/mmm", "property": "plasma frequency and Fermi velocity", "method": {"name": "r²SCAN", "program": "The DFT code and BoltzTraP2 26.3.1", "known_error": "In our tests on 28 metals, its plasma frequencies missed the measured ones by 13% in the median and were mostly too high, most of all in the magnets Fe and FeSn, at 1.7 and 2.6 times the measured."}, "notes": ["BoltzTraP2 interpolated the bands from 525 irreducible k-points. The sums over the Fermi surface are at 300 K, without spin–orbit coupling. The plasma frequency is Drude's, unscreened. All electrons are taken to have one mean free path λ, which isn't calculated. Correlations that make electrons heavier are left out.", "The remaining notes are on the crystal's structure and ground state.", "r²SCAN puts grey tin, the reference for Sn, about 0.1 eV per atom too far below white tin, the metal (against the real difference in Mehl et al., arXiv:2010.07168). So a metal's formation energy can be about 0.1 eV too high for each Sn atom, as our fit to measured intermetallics also finds, with a wide scatter. That changes its energy above the hull only where elemental Sn is a competing phase."], "values": {"plasma_frequency_eV": 8.49, "rms_fermi_velocity_1e5_m_per_s": 13.1, "resistivity_times_mean_free_path_1e-16_ohm_m2": 9.38, "lowest_plasma_frequency_eV": 7.14, "highest_plasma_frequency_eV": 9.1, "resistivity_times_mean_free_path_along_best_axis_1e-16_ohm_m2": 8.52, "resistivity_times_mean_free_path_along_worst_axis_1e-16_ohm_m2": 11.7}, "structure": {"cell": {"a": 4.054, "c": 11.493}, "sites": [["Zn", "4d", 0, 0.5, 0.25], ["Ga", "4e", 0, 0, 0.3911], ["Sn", "2a", 0, 0, 0]], "relaxed_in": "r²SCAN", "starting_structure": "a calculated one from the Alexandria database"}, "ground_state": {"method": "r²SCAN", "program": "dft", "energy_above_hull_meV_per_atom": 113, "magnetic_order": "none"}, "notes_on_the_results": {"notes": ["The plasma frequency is 9.10 eV in the ab plane and 7.14 along c, with a root mean square of 8.49. On their own k-mesh, these sums have 0.31 states per eV and atom at the Fermi level.", "The resistivity times λ is 8.52 × 10⁻¹⁶ Ω m² in the ab plane and 11.7 along c, with a harmonic mean of 9.38."]}, "run_times": {"this_property": ["r²SCAN single point with band energies, 4 runs (5 atoms, 512 k-points): from 5 s (bands at 87 k-points) to 18 s (bands at 320 k-points) on 4 vCPUs, summing to 47 s.", "r²SCAN single point with band energies (5 atoms, 512 k-points, bands at 525 k-points): 6 s on 16 vCPUs (AMD EPYC).", "BoltzTraP2, band interpolation and Boltzmann transport, 3 runs (5 atoms, 5 bands): from 9 s (87 irreducible k-points) to 11 s (525 irreducible k-points) on 4 vCPUs (AMD EPYC), summing to 30 s.", "Together these used 6.7 vCPU-minutes."]}}